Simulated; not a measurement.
{"material": "amorphous As₃₄Ag₂₁Se₂₃S₂₂", "nominal_atomic_percent": {"Ag": 21.0, "As": 34.0, "S": 22.0, "Se": 23.0}, "how_its_cells_were_made": "The learned potential PET-MAD-S 1.6 cooled 6 melts of about 100 atoms (starting temperature 1200 to 1400 K) at 13 to 15 K/ps, under 1 GPa and with its pressure corrected to DFT's, to 45% of their starting temperature, and then to 300 K in a few ps. VASP, in r²SCAN+rVV10 without spin, then relaxed each glass's atoms and volume at 0 K. The melts were cooled under a load, which was chosen to bring six trial glasses near their measured densities. So fast a quench leaves more disorder than a real glass has, and the composition may really crystallise or unmix.", "cell": "Number 4 of 6. One cell's values scatter about the glass's.", "atoms_in_the_cell": {"Ag": 21, "As": 35, "S": 22, "Se": 23}, "structure": {"method": "A learned potential's quench, last relaxed in r²SCAN+rVV10 by our DFT code.", "cubic_cell_side_angstrom": 13.298, "positions_angstrom": {"Ag": [[8.74, 4.9, 11.46], [5.93, 0.65, 5.46], [1.69, 9.37, 0.03], [9.02, 10.68, 1.04], [6.12, 4.84, 2.27], [3.83, 3.84, 11.73], [2.61, 12.82, 7.42], [11.21, 3.86, 6.66], [1.95, 6.02, 11.94], [4.46, 12.13, 2.63], [11.53, 0.19, 3.42], [9.22, 6.09, 7.34], [4.47, 10.71, 12.36], [4.77, 11.34, 8.66], [8.52, 3.11, 3.3], [13.08, 11.24, 12.18], [10.72, 4.05, 0.71], [5.07, 0.91, 9.36], [11.87, 7.12, 8.1], [12.63, 12.18, 8.37], [3.87, 0.11, 0.17]], "As": [[0.58, 11.42, 3.93], [12.56, 9.67, 2.57], [9.82, 0.73, 9.13], [1.59, 4.22, 2.9], [6.33, 7.23, 10.06], [10.1, 8.51, 10.44], [6.93, 7.38, 4.98], [12.0, 3.58, 10.04], [2.27, 3.8, 8.18], [10.73, 10.32, 4.07], [6.58, 8.78, 2.9], [2.45, 9.79, 4.56], [8.08, 0.53, 2.98], [4.27, 8.06, 2.05], [12.22, 1.97, 13.04], [2.13, 9.44, 10.26], [6.03, 0.86, 1.55], [4.85, 4.41, 5.74], [0.03, 8.74, 6.54], [12.37, 10.91, 5.84], [0.16, 0.74, 1.57], [9.74, 10.98, 10.84], [9.79, 1.56, 6.73], [5.45, 6.78, 0.24], [7.3, 11.31, 10.69], [7.5, 0.47, 10.09], [12.86, 3.56, 4.44], [6.92, 3.38, 8.27], [1.42, 0.64, 10.91], [7.45, 10.56, 5.97], [1.96, 10.26, 6.99], [2.79, 1.72, 4.78], [6.63, 2.55, 13.04], [13.23, 6.81, 1.6], [11.12, 6.61, 4.12]], "S": [[8.13, 8.31, 1.54], [8.3, 1.5, 11.93], [3.61, 1.37, 11.28], [9.84, 8.39, 4.77], [3.91, 5.18, 0.57], [7.71, 2.37, 6.23], [3.6, 10.07, 1.36], [8.03, 3.99, 0.78], [6.53, 12.13, 7.22], [5.88, 8.97, 6.27], [0.43, 4.64, 1.05], [6.24, 5.34, 7.29], [3.18, 8.85, 8.24], [5.16, 6.19, 4.2], [3.52, 12.92, 4.91], [3.09, 11.51, 10.41], [10.94, 6.58, 1.82], [11.5, 10.42, 0.78], [9.9, 13.13, 5.4], [12.83, 4.87, 8.36], [1.13, 7.96, 4.72], [11.38, 2.8, 2.99]], "Se": [[4.59, 8.0, 11.56], [0.04, 7.6, 12.63], [9.68, 13.21, 1.45], [0.41, 1.46, 5.33], [6.86, 11.6, 13.0], [6.88, 11.16, 3.46], [3.23, 5.42, 9.69], [5.51, 2.44, 3.3], [11.56, 0.14, 11.83], [2.24, 2.01, 2.08], [8.15, 7.63, 11.62], [0.7, 2.98, 11.55], [2.63, 5.24, 6.26], [10.01, 11.68, 8.52], [1.5, 12.31, 0.66], [9.61, 8.49, 8.12], [11.3, 5.25, 11.58], [9.14, 4.03, 8.97], [0.81, 0.96, 8.62], [13.16, 10.02, 9.8], [9.45, 5.08, 4.92], [4.06, 2.16, 7.32], [6.26, 4.9, 10.75]]}}, "density": {"method": "The volume that VASP's r²SCAN+rVV10 gave after the learned potential's quench.", "known_error": "It was about 4% under the measured density in 32 chalcogenide glasses and films.", "g_per_cm3": 5.23}, "thermal_conductivity": {"method": "Calculated by the harmonic theory of Allen and Feldman, in r²SCAN+rVV10 without spin, by our plane-wave PAW DFT code. That relaxed the cell's atoms again at its volume, to 0.003 eV/Å, and found its force constants by perturbation theory, at 420 eV and Γ. They were interpolated to 4×4×4 wavevectors. The long-ranged forces of the Born charges are left out in this cell, where the filled and empty levels at that k-point, which may be a defect's, lie within 0.5 eV, and the levels there are smeared by 0.05 eV. A mode's diffusivity sums its couplings to the others by the heat flux, and we gave that sum's delta function a Gaussian's standard deviation of 0.41 meV, which is four spacings of the lower half of the modes. The modes have Bose–Einstein statistics, and the structure is frozen at every temperature. Anharmonicity, the long free paths of sound waves, any electrons' heat and a film's interfaces are left out.", "known_error": "It usually reads low, and it failed its check on changes. For about 35 chalcogenide glasses and films at room temperature, it gave a median of about 0.75 of the measured value, and 0.6 to 1.15 for eight in ten. Most bulk selenides read about 0.7, as did Ge₂Sb₂Te₅, the best-measured film, while one laboratory's films and two Te-rich glasses mostly read high. It followed the changes among bulk Ge–Ga–Se glasses, but among like tellurides it did worse than assuming none. Other temperatures are unchecked, and many such glasses soften or crystallise below 600 K.", "at_300_k_w_per_m_k": 0.2, "along_x_y_and_z_at_300_k_w_per_m_k": [0.187, 0.195, 0.218], "by_temperature_w_per_m_k": {"100 K": 0.179, "150 K": 0.191, "200 K": 0.196, "250 K": 0.199, "300 K": 0.2, "400 K": 0.202, "500 K": 0.202, "600 K": 0.203}}, "run_times": ["r²SCAN+rVV10 relaxation, perturbation theory and Allen–Feldman sums in our DFT code (101 atoms): 3,134 s on 16 vCPUs (AMD EPYC)."]}